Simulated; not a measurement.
{"formula": "Li5Co2MnO8", "space_group": "P1", "property": "orbital make-up of the electronic states", "method": {"name": "r²SCAN+U (U = 2.3 eV on Co and 1.7 eV on Mn), with Löwdin's projections of the states", "program": "our DFT code", "known_error": "In our tests on eleven compounds of Cr to Ni, VASP's U, which acts on other orbitals than our DFT code's, gave the d states 1 to 9 points more of the valence edge, in one made the lowest empty state another band's, and moved the d states' centre up by up to 0.4 eV and the anion's p down by up to 0.6 in the five where those were compared, while another choice of orbitals often changes a share by 10 to 60% of itself."}, "notes": ["Our DFT code projects the states on free atoms' orbitals, made orthogonal by Löwdin's method, and our own script averages over energy, so counts and shares are approximate.", "A shell's centre is the mean energy of the middle 80% of its filled states, over all its element's atoms, and its marks are the means around their 10% and 90% points. Its count includes its share of the bonds, so a formally empty shell has one too.", "What a shell has below the lowest energy that is counted, as in the 2s bands of N, O and F, is left out, so its count can be short.", "Energies are from the valence-band top, and states are counted down to −12 eV. A shell may have gaps between its marks, so its centre is a mean and needn't be a level. Weight in a distant band can pull a mark far out, and the centre too.", "The U lowers the filled states of the shell that it acts on and raises the empty ones, so these figures depend on its size.", "The shares of the highest filled and the lowest empty state are means over any states that are degenerate with them. Those within 0.3 eV can differ, since a flatter band nearby can outweigh that state.", "The rest of the states lies in shells that aren't named, such as most elements' outer s, or in no orbital, as between the atoms. Most metals' empty p shells aren't projected on, so their neighbours' counts and shares take in part of that weight.", "The remaining notes are on the crystal's structure and ground state.", "In our tests on oxides, the gap in r²SCAN with a U missed measured ones by 0.5 eV on average, and was about as often too wide as too narrow.", "r²SCAN+U can choose the wrong magnetic order, or give one to a crystal that really has none."], "caution": "The crystal's structure or ground state is in some doubt; see the notes after the results.", "structure": {"cell": {"a": 4.876, "b": 4.956, "c": 5.63, "alpha": 73.25, "beta": 89.95, "gamma": 80.88}, "sites": [["Li", "1a", 0, 0, 0], ["Li", "1a", 0.0041, -0.0011, 0.5065], ["Li", "1a", 0.5185, 0.9973, 0.744], ["Li", "1a", 0.5196, 0.9854, 0.2629], ["Li", "1a", 0.7606, 0.4951, 0.625], ["Co", "1a", 0.2601, 0.4943, 0.3794], ["Co", "1a", 0.7601, 0.495, 0.1319], ["Mn", "1a", 0.2605, 0.4956, 0.871], ["O", "1a", 0.1257, 0.2748, 0.183], ["O", "1a", 0.1557, 0.2656, 0.6911], ["O", "1a", 0.3643, 0.7252, 0.5731], ["O", "1a", 0.3949, 0.7147, 0.0731], ["O", "1a", 0.6211, 0.2756, 0.9502], ["O", "1a", 0.6263, 0.2722, 0.4177], ["O", "1a", 0.8958, 0.714, 0.3056], ["O", "1a", 0.8975, 0.7179, 0.8384]], "relaxed_in": "r²SCAN+U (U = 2.3 eV on Co and 1.7 eV on Mn)", "starting_structure": "a calculated one from the Alexandria database"}, "values": {"filled_shells": {"Co 3d": {"electrons_per_atom": 7.1, "centre_eV": -2.78, "lower_mark_eV": -5.6, "upper_mark_eV": -0.4}, "Mn 3d": {"electrons_per_atom": 4.8, "centre_eV": -3.96, "lower_mark_eV": -6.1, "upper_mark_eV": -1.3}, "O 2p": {"electrons_per_atom": 5.1, "centre_eV": -2.89, "lower_mark_eV": -5.4, "upper_mark_eV": -0.7}}, "shares_within_0.3_eV_of_the_valence_band_top_percent": {"O 2p": 60, "Co 3d": 37, "Mn 3d": 2, "the rest": 2}, "shares_within_0.3_eV_of_the_conduction_band_bottom_percent": {"Co 3d": 77, "O 2p": 20, "Mn 3d": 1, "the rest": 2}, "shares_of_the_highest_filled_state_percent": {"O 2p": 64, "Co 3d": 35, "the rest": 1}, "shares_of_the_lowest_empty_state_percent": {"Co 3d": 79, "O 2p": 19, "the rest": 2}}, "ground_state": {"method": "r²SCAN+U", "program": "our DFT code", "energy_above_hull_meV_per_atom": 10, "magnetic_order": "antiferromagnetic"}, "notes_on_the_results": {"notes": ["The remaining notes are on the crystal's structure and ground state.", "The electrons with a U may settle in several states, and this is the lowest that a search found in this cell."]}, "run_times": {"this_property": ["Our DFT code, r²SCAN+U single point with density of states (32 atoms, 75 k-points, 864-point k-mesh for the density of states, spin-polarised): 5.2 min on 16 vCPUs (Intel Xeon)."]}}